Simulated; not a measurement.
{"formula": "La2Ga2Si", "space_group": "C2/m", "property": "electric field gradients and quadrupole couplings", "method": {"name": "r²SCAN", "program": "dft", "known_error": "In our tests on 74 crystals, 83 quadrupole couplings of various elements lay typically 10% from the measured ones, and within 25% four times in five, though small ones can be far off."}, "notes": ["The gradients are for atoms at rest. Vzz is the tensor's principal value of largest size. A coupling is the size of eQVzz/h, for the isotope's tabulated quadrupole moment Q (Stone, IAEA, INDC(NDS)-0833, 2021). A site's number counts its element's sites in the structure's order."], "caution": "Some of these results are doubtful; see the notes after them.", "structure": {"cell": {"a": 11.469, "b": 4.182, "c": 11.194, "beta": 111.91}, "sites": [["La", "4i", 0.091, 0, 0.4021], ["La", "4i", 0.2983, 0, 0.8635], ["Ga", "4i", 0.0291, 0, 0.9057], ["Ga", "4i", 0.3506, 0, 0.3639], ["Si", "4i", 0.4295, 0, 0.1859]], "relaxed_in": "r²SCAN", "starting_structure": "a calculated one from the Alexandria database"}, "values": {"sites": {"La1": {"Vzz_1e21_V_per_m2": 9.55, "asymmetry": 0.41, "isotope": "139La", "quadrupole_coupling_size_MHz": 47.6, "highest_NQR_line_MHz": 10.0}, "La2": {"Vzz_1e21_V_per_m2": -4.7, "asymmetry": 0.25, "isotope": "139La", "quadrupole_coupling_size_MHz": 23.4, "highest_NQR_line_MHz": 4.99}, "Ga1": {"Vzz_1e21_V_per_m2": 2.06, "asymmetry": 0.55, "Vzz_axis": "along b", "isotope": "69Ga", "quadrupole_coupling_size_MHz": 8.5, "highest_NQR_line_MHz": 4.45}, "Ga2": {"Vzz_1e21_V_per_m2": 2.3, "asymmetry": 0.9, "Vzz_axis": "at 90° to its shortest bond (to Si)", "isotope": "69Ga", "quadrupole_coupling_size_MHz": 9.49, "highest_NQR_line_MHz": 5.35}, "Si": {"Vzz_1e21_V_per_m2": -2.49, "asymmetry": 0.19}}}, "ground_state": {"method": "r²SCAN", "program": "dft", "energy_above_hull_meV_per_atom": 60, "magnetic_order": "none"}, "notes_on_the_results": {"notes": ["By Löwdin's projections, Ga1's p orbital along the axis of Vzz holds 0.72 electrons, and the two across it 0.81 each on average; Ga2's p orbital along the axis of Vzz holds 0.73 electrons, and the two across it 0.77 each on average. These counts move charge from anions to cations, so they compare only between sites with like neighbours, and to about 0.03 electron. In our tests an imbalance of under 0.2 electron followed the gradient poorly.", "At La1, La2 and Si, a coarser mesh of k-points may change the gradient by up to a quarter, or by 0.04 × 10²¹ V/m² where it is small.", "Where the asymmetry is near 1, Vzz's sign and axis say little.", "The remaining notes are on the crystal's structure and ground state.", "Another structure of this formula, one from OQMD in space group Cmcm, lies 51 meV per atom below the crystal."]}, "run_times": {"this_property": ["r²SCAN single point with electric field gradients, 2 runs (10 atoms): 15 s (800 k-points) and 38 s (1,680 k-points) on 16 vCPUs (AMD EPYC).", "r²SCAN single point (10 atoms, 400 k-points): 16 s on 16 vCPUs (AMD EPYC).", "Together these used 18 vCPU-minutes."]}}